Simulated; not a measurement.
{"formula": "OsS2", "space_group": "Pa-3", "property": "the gap in a hybrid made for molecules, with unscreened exchange at long range", "method": {"name": "a long-range corrected hybrid, starting from the crystal as relaxed in r²SCAN", "program": "dft", "settings": {"hybrid": "LC-wPBE"}, "run_in": "LC-ωPBE", "as_run": ["The DFT code calculated the crystal as relaxed in r²SCAN, with no atom moved, in LC-ωPBE, which has no exact exchange at short range and 100% at long range, on PBE."], "in_general": "CAM-B3LYP (Yanai et al., 2004) and LC-ωPBE (Vydrov and Scuseria, 2006) lack a crystal's screening. Spin–orbit coupling and zero-point motion are left out. Allowing for those, in our tests CAM-B3LYP's gaps were 1 to 3 eV too wide in semiconductors and main-group oxides, and LC-ωPBE's 4 to 5, reaching 5 and 7 with partly filled d shells. CAM-B3LYP was within about 1 eV in alkali halides and alkaline-earth fluorides. The DFT code gives the levels and the moments. Our own scripts find the band edges, taking levels between the k-mesh's points from a like hybrid of shorter range."}, "notes": ["The DFT code calculated the crystal as relaxed in r²SCAN, with no atom moved, in LC-ωPBE, which has no exact exchange at short range and 100% at long range, on PBE."], "structure": {"cell": {"a": 5.638}, "sites": [["Os", "4a", 0, 0, 0], ["S", "8c", 0.385, 0.385, 0.385]], "relaxed_in": "r²SCAN", "starting_structure": "a measured one from the Crystallography Open Database"}, "values": {"band_gap_by_LC-ωPBE_in_eV": 5.2}, "notes_on_the_results": {"notes": ["Band gap (LC-ωPBE): 5.20 eV, indirect, from a point near k = (0.4, 0, 0) to Γ. The least direct gap is 5.31 eV, at Γ. r²SCAN's own gap is 0.15 eV, and its least direct gap is 0.44 eV. Here k is in the reciprocal axes of the conventional cell."]}, "run_times": {"this_calculation": ["LC-ωPBE single point (12 atoms, 5×5×5 k-mesh): 23 s on 16 vCPUs (AMD EPYC).", "The DFT code, double-range-separated hybrid single point with band energies (12 atoms, 5×5×5 k-mesh, bands at 3 k-points): 46 s on 16 vCPUs (AMD EPYC).", "Together these used 18 vCPU-minutes."]}}